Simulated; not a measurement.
{"series": "The residual resistivity of Pt2Al3 (space group P-3m1) as it loses its order", "what_changes": "the long-range chemical order, and lastly the lattice", "about": "These values are gathered from the members' own records, and the series may have further members that aren't given here. A pair of members is compared in the methods that have both. The methods disagree on it if two put it in opposite orders, each by more than any stated margin, and it's otherwise too close to tell if one is within that margin. Signs are counted likewise. A percentage is null where the mean size is within the margin. Agreement between methods doesn't show that they're right.", "quantities": [{"quantity": "the residual resistivity, in µΩ·cm", "methods_and_checks": [{"for": ["an order of 0.75", "an order of 0.00"], "about": "The Kubo–Greenwood formula on plane-wave DFT in VASP, with our own extrapolation from an added scattering rate η to none, in three random supercells of about 200 sites, with their atoms at rest after relaxations by a learned potential and then PBEsol. The cells' scatter leaves a value unsure by several per cent or more, in all the methods alike, so close members' order is unsure. We didn't calculate whether a crystal would hold so much disorder. We compared about 680 of our results with about 3 defects for each 100 sites, in PBEsol, with the dilute limit by another method and program, which they needn't match exactly. In hosts with ample carriers, about 530 defects with no spin gave a median of 0.99 times that limit, with four fifths between 0.78 and 1.22 times, and all between 0.3 and 2.5. Another 70 weak scatterers, whose limit is under 5 µΩ·cm, gave 0.8 to 2.3 times, and 34 that were run with spin 0.2 to 1.9. In semimetals and other hosts with few carriers, 46 gave 0.1 to 3.3 times. That leaves out the cases that we call unresolved and ten whose guests lay in another place, and no larger amount was compared. The functionals share these errors, so their spread is no bound on them. This method narrowly passed its lab check on crystals. r²SCAN (or PBEsol, for three with moments) was off by a factor of 1.32 on average, where our limit for passing is 1.35, against the measured residual resistivities of 21 crystals with 2 to 26% of vacancies or solutes. It gave 0.6 to 1.3 times the measured value, but 3.5 times for one nitride whose perfect crystal is unstable. It put in the right order all ten pairs that differ only in amount, and whose measured values differ by over 20%. None had interstitials or exchanged atoms, and none was of NiAl, TiN, Ru, Mo, Rh or Ir."}, {"for": ["amorphous"], "about": "The Kubo–Greenwood formula on plane-wave DFT in VASP, with our own extrapolation from an added scattering rate η to none, in three glasses of about 140 atoms that a learned potential quenched, with their atoms at rest after relaxations by a learned potential and then PBEsol. The cells' scatter leaves a value unsure by several per cent or more, in all the methods alike, so close members' order is unsure. We haven't tested the size of the glass's cell, or the speed of its quench. This method missed its lab check on glasses. r²SCAN (or PBEsol, for one with moments) was off by a factor of 1.5 on average, where our limit for passing is 1.35, against the measured resistivities of 14 amorphous alloys of transition metals with Si, Al or N. It was too low for 12 of them, and sevenfold too low for the richest in Si. It also put two of Ti with Si in the wrong order, among three pairs that differ only in composition. All were of two elements, only one had N, and none had Cu, Ru, Rh, Ir, B, C, O or two transition metals."}], "members": [{"member": "an order of 0.75", "note": "Spin–orbit coupling, which these values lack, raised the resistivity of a lone defect of their sort by 36% in our other runs.", "r²SCAN": 117.0, "PBEsol": 111.0, "LDA": 110.0}, {"member": "an order of 0.00", "note": "In the relaxation up to 71% of a cell's atoms on sites moved by over 0.6 Å, so the lattice has partly rebuilt itself, and the name says only how it began. A cell changed its shape by 4%, which a film's surroundings might not allow. A relaxation stopped early, with forces of up to 0.21 eV/Å and pressures of up to 0.2 GPa.", "r²SCAN": 164.0, "PBEsol": 156.0, "LDA": 155.0}, {"member": "amorphous", "r²SCAN": 158.0, "PBEsol": 150.0, "LDA": 149.0}], "agreement": {"margin": 2.0, "all methods": {"on_each_member's_sign": {"agree": 3, "disagree": 0}, "on_each_pair's_order": {"agree": 3, "disagree": 0}}, "PBEsol against r²SCAN": {"on_each_member's_sign": {"agree": 3, "disagree": 0}, "on_each_pair's_order": {"agree": 3, "disagree": 0}, "mean_difference": -7.33, "mean_absolute_difference_as_percent_of_the_mean_size": 5.0, "mean_absolute_difference_in_changes_between_members_as_percent_of_their_mean_size": 4.3}, "LDA against r²SCAN": {"on_each_member's_sign": {"agree": 3, "disagree": 0}, "on_each_pair's_order": {"agree": 3, "disagree": 0}, "mean_difference": -8.33, "mean_absolute_difference_as_percent_of_the_mean_size": 5.7, "mean_absolute_difference_in_changes_between_members_as_percent_of_their_mean_size": 4.3}}}]}